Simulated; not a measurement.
{"formula": "Cu3TiO4", "space_group": "P2/m", "property": "refractive index and optical absorption", "method": {"name": "r²SCAN+U by independent particles, moved to HSE06's gap, without excitons, local fields, phonons or spin–orbit coupling", "program": "dft", "known_error": "We have no test on magnets, and in our tests on 54 other crystals with direct gaps over 1.2 eV, it missed the refractive index measured below the gap by 3% on average."}, "notes": ["The onsets share the error of HSE06's gap. In our tests on nine magnetic oxides of copper, HSE06's gap was always wider than the measured one, by 1.4 eV on average.", "The remaining notes are on the crystal's structure and ground state.", "r²SCAN binds monovalent Cu in oxides too weakly against divalent Cu and the metal, by about 0.1 eV for each Cu atom in our test against measurement. So it makes Cu₂O unstable against CuO and Cu, though the real one is stable.", "r²SCAN+U can choose the wrong magnetic order, or give one to a crystal that really has none."], "caution": "Some of these results are doubtful; see the notes after them.", "structure": {"cell": {"a": 5.469, "b": 2.961, "c": 5.986, "beta": 108.76}, "sites": [["Cu", "1a", 0, 0, 0], ["Cu", "1e", 0.5, 0.5, 0], ["Cu", "1f", 0, 0.5, 0.5], ["Ti", "1g", 0.5, 0, 0.5], ["O", "2m", 0.1144, 0, 0.3295], ["O", "2n", 0.449, 0.5, 0.69]], "relaxed_in": "r²SCAN+U (U = 1.4 eV on Ti)", "starting_structure": "a calculated one from the Alexandria database"}, "values": {"refractive_index_at_long_wavelengths": 2.55, "electronic_permittivity": 6.52, "refractive_index_at_589_nm": 2.97, "refractive_index_at_589_nm_by_polarisation": {"at 52° from c": 2.69, "at 40° from b": 3.07, "at 50° from a": 3.14}, "birefringence_at_long_wavelengths": 0.259, "birefringence_at_589_nm": 0.455, "abbe_number": null, "onset_of_direct_absorption_at_1_per_μm_eV": 2.16, "onset_above_band_gap_eV": 0.05, "onset_of_direct_absorption_at_10_per_μm_eV": 2.36, "direct_absorption_at_589_nm_per_μm": 0, "efficiency_of_an_ideal_solar_cell_0.5_μm_thick_by_direct_absorption_percent": 18.9}, "ground_state": {"method": "r²SCAN+U", "program": "dft", "energy_above_hull_meV_per_atom": 57, "magnetic_order": "antiferromagnetic"}, "notes_on_the_results": {"notes": ["Every transition is moved up by 1.40 eV, which makes the least direct gap 2.12 eV, as in HSE06. That is also its band gap, to within 0.02 eV.", "The transition across r²SCAN+U's least direct gap is weak: its Kane energy 2|p|²/m is 0.05 eV, as a mean over polarisations. The first transition at that point whose mean Kane energy is 1 eV or more lies 2.71 eV higher.", "Some polarisation reaches 1 per μm at 2.12 eV, and at 2.29 eV all of them do, a spread of 0.17 eV. The first polarisation lies at 3° from a and the last at 39° from c, 70° apart.", "Up to 9 eV, the mean ε₂, smoothed, has peaks of 6.4 at 3.4 eV and 8.2 at 5.4 eV.", "The mean index rises by 0.1096 from 656 to 486 nm, for an Abbe number of 18.1, which doesn't count, since the crystal absorbs at or near those wavelengths.", "Sunlight (AM1.5G) offers 12.3 mA/cm² above the band gap of 2.11 eV, of which a film 500 nm thick on a mirror, with no reflection at its front, absorbs 11.3. With only the radiative loss of a perfect absorber with that gap, a film's efficiency would be 18.9%. That is as uncertain as the absorption near the edge.", "The shift exceeds the gap that it corrects, so the strength of the absorption near the edge is uncertain. Where that absorption is strong, the index is uncertain too, even at long wavelengths. In a magnet one shift for all transitions is crude, and those within an ion's own shell, which colour many such crystals, are missing. Its magnetic order, with its orbitals, has less symmetry than the given structure, and so adds to any difference between polarisations. Domains, or warmth, would average that part out.", "The remaining notes are on the crystal's structure and ground state.", "Another structure of this formula, one from the Materials Project in space group Pnnm, lies 21 meV per atom below the crystal.", "In its magnetic order, a distortion shifts atoms by up to 0.04 Å, which is averaged out in the structure that is given.", "The crystal has moments on Cu, which has no U, and in our tests on such compounds the gap in r²SCAN+U was typically a third of HSE06's."]}, "run_times": {"this_property": ["HSE06 single point with band energies (32 atoms, 24 k-points, bands at 2 k-points, spin-polarised): 1.7 min on 32 vCPUs (Intel Xeon).", "r²SCAN+U single point with independent-particle optics, 2 runs (32 atoms, 120 k-points, spin-polarised): 2.2 min (1 k-point for the optics, 60 empty bands) and 76 min (105 empty bands) on 16 vCPUs (AMD EPYC).", "Together these used 22 vCPU-hours."]}}